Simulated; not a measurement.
{"material": "amorphous Al₅₉Si₄₁ oxide", "family": "silicate glasses and oxynitrides", "design": {"base": "Si", "second": "Al", "second_percent": 59, "third": null, "third_percent": 0, "fourth": null, "fourth_percent": 0, "nitrogen": 0}, "nominal_atomic_percent": {"Al": 21.81, "O": 63.03, "Si": 15.16}, "method": "One cell of this glass, which learned potentials quenched from the melt and DFT then relaxed. One cell's values scatter about the glass's. Springs kept the hot anions from pairing. So fast a quench leaves more disorder than a real glass has, and the composition may really crystallise or unmix. VASP then calculated the cells in r²SCAN+rVV10 at one k-point, without spin. A learned potential proposes how the ions follow a strain or a field, and directions in which it slides are pinned. That can leave one cell's modulus a fifth too high. The moduli are Voigt's averages, an upper bound. Neighbours are counted within 1.32 times the cation's usual distance to its three nearest anions, and their means are over the cations. The mean bond length averages each kind of bond's median. The formation energy is from the elements' crystals and molecules, with no correction. The electrons' responses are plain r²SCAN's. The spectrum is of independent electrons on a finer mesh, with the empty bands raised by HSE06's shift. Tauc's line is fitted where α is 30,000 to 200,000 per cm, and no gap is given where it ends well below the cells' lowest transitions. The index is at 633 nm, from ε∞ in a finite field, with that spectrum's dispersion.", "check_against_measurements": {"summary": "Against measurements on dense films and bulk glasses of oxides and oxynitrides, this method's mean error, and its root-mean-square error in a change, were: density 1% low and 5% (45 cases); Young's modulus 18% low and 21% (29 cases); index 1% high and 3% (34 cases); dielectric constant κ 3% low and 37% (76 cases); Tauc gap 13% low and 23% (31 cases, and 1 with no value). Over amorphous materials of all sorts, they were 1% high and 2% for 50 bond lengths, and 1% high and 13% for 53 coordination numbers. No formation energy or thermal conductivity was compared.", "properties": {"density": {"bar": "met", "least_change_taken_as_resolved": "12%"}, "Young's modulus": {"bar": "missed, with an error in a change of 21% (23% among films), against a bar of 11% and 64% for predicting no change", "least_change_taken_as_resolved": "26%"}, "refractive index": {"bar": "missed, with an error in a change of 4.1% among films, against a bar of 3.5% and 19% for predicting no change", "least_change_taken_as_resolved": "7%"}, "dielectric constant κ": {"bar": "missed, with an error in a change of 37% (45% among films), against a bar of 15% and 90% for predicting no change", "least_change_taken_as_resolved": "57%"}, "Tauc gap": {"bar": "missed, with an error in a change of 23%, against a bar of 9% and 39% for predicting no change", "least_change_taken_as_resolved": "26%"}, "mean bond length": {"bar": "missed, with an error in a change of 2.7% among films, against a bar of 2% and 22% for predicting no change", "least_change_taken_as_resolved": "4%"}, "mean coordination number": {"bar": "missed, with an error in a change of 13% (15% among films), against a bar of 10% and 69% for predicting no change", "least_change_taken_as_resolved": "17%"}}}, "atoms_in_the_cell": {"Al": 22, "O": 63, "Si": 15}, "density_g_per_cm3": 2.833, "youngs_modulus_gpa": 122.025, "mean_coordination": 4.351, "mean_bond_length_angstrom": 1.746, "formation_energy_ev_per_atom": -3.075, "bulk_modulus_gpa": 78.291, "shear_modulus_gpa": 49.194, "failures": [], "structure_from_the_learned_potential": {"cubic_cell_side_angstrom": 10.603, "positions_angstrom": {"Al": [[2.833, 8.942, 9.063], [7.992, 6.022, 2.904], [10.098, 9.935, 4.244], [7.973, 2.647, 7.454], [2.327, 0.723, 5.086], [0.724, 2.077, 3.195], [9.214, 1.389, 10.01], [4.925, 3.696, 1.074], [3.365, 9.316, 2.705], [7.57, 7.577, 10.593], [9.772, 4.36, 3.644], [3.076, 1.699, 2.059], [8.95, 10.275, 7.487], [5.456, 0.654, 1.424], [6.525, 2.608, 9.735], [6.585, 8.422, 2.741], [2.155, 7.409, 0.505], [1.241, 0.526, 8.279], [5.438, 0.932, 6.911], [7.121, 0.567, 3.914], [8.128, 2.971, 1.804], [9.472, 1.88, 5.206]], "O": [[1.808, 0.816, 6.736], [3.57, 6.407, 6.309], [4.741, 5.338, 1.616], [2.39, 3.251, 8.863], [0.194, 4.286, 8.016], [6.195, 0.114, 5.457], [2.478, 1.958, 3.712], [3.82, 0.037, 1.641], [0.248, 1.799, 9.199], [5.598, 10.251, 8.126], [6.568, 8.999, 10.34], [7.844, 4.667, 4.242], [2.885, 9.874, 4.239], [9.638, 6.263, 3.808], [4.131, 1.744, 5.986], [5.415, 3.78, 4.908], [0.571, 3.989, 0.044], [6.312, 2.128, 7.883], [2.835, 3.356, 1.226], [4.429, 3.965, 7.358], [8.292, 4.354, 7.271], [7.843, 9.133, 6.846], [9.27, 1.33, 6.975], [3.777, 5.49, 9.429], [3.572, 6.17, 3.746], [6.303, 6.539, 3.376], [1.926, 8.854, 1.58], [7.028, 2.299, 3.275], [6.122, 0.91, 10.398], [0.459, 0.846, 4.585], [9.12, 7.828, 9.761], [8.252, 2.651, 9.255], [3.723, 7.825, 10.237], [1.248, 7.964, 9.661], [7.807, 7.518, 1.752], [4.694, 8.077, 2.428], [7.362, 8.745, 4.274], [6.452, 10.283, 2.501], [1.864, 5.926, 1.241], [4.805, 2.185, 1.978], [10.255, 9.581, 2.591], [9.597, 2.544, 3.466], [9.916, 6.273, 6.473], [2.851, 4.149, 5.315], [1.256, 0.973, 1.765], [8.2, 0.045, 9.098], [0.81, 3.942, 2.726], [5.239, 7.237, 8.136], [10.491, 9.964, 0.083], [8.779, 4.631, 2.042], [1.324, 6.354, 4.89], [2.351, 10.509, 9.442], [10.36, 8.532, 5.192], [8.698, 0.323, 4.562], [7.667, 2.467, 5.627], [10.164, 3.783, 5.472], [4.823, 3.26, 9.872], [8.916, 1.618, 1.058], [10.496, 9.69, 8.191], [5.374, 8.28, 5.832], [6.271, 6.412, 10.293], [3.196, 8.695, 7.424], [6.714, 3.385, 0.761]], "Si": [[3.815, 3.988, 8.829], [4.165, 3.375, 5.871], [9.768, 4.697, 6.812], [6.936, 3.403, 4.536], [1.539, 4.355, 1.319], [0.685, 10.051, 1.506], [4.319, 7.696, 6.893], [0.806, 3.38, 9.177], [4.812, 6.402, 2.783], [4.867, 6.706, 9.601], [10.393, 8.752, 9.567], [6.587, 10.27, 9.399], [10.432, 6.947, 5.089], [6.739, 9.123, 5.695], [2.783, 5.759, 5.077]]}}, "structure_relaxed_by_dft": {"cubic_cell_side_angstrom": 10.584, "positions_angstrom": {"Al": [[2.848, 8.94, 9.046], [7.992, 6.02, 2.893], [10.079, 9.929, 4.241], [7.949, 2.639, 7.445], [2.324, 0.733, 5.083], [0.718, 2.076, 3.191], [9.199, 1.376, 9.996], [4.919, 3.689, 1.074], [3.351, 9.299, 2.701], [7.575, 7.544, 10.567], [9.756, 4.357, 3.639], [3.07, 1.7, 2.054], [8.942, 10.255, 7.469], [5.445, 0.653, 1.424], [6.51, 2.597, 9.723], [6.582, 8.406, 2.722], [2.161, 7.403, 0.506], [1.25, 0.54, 8.271], [5.423, 0.914, 6.897], [7.103, 0.569, 3.908], [8.121, 2.961, 1.804], [9.449, 1.887, 5.2]], "O": [[1.804, 0.862, 6.729], [3.558, 6.382, 6.312], [4.719, 5.327, 1.606], [2.382, 3.242, 8.856], [0.189, 4.282, 8.006], [6.185, 0.103, 5.445], [2.474, 1.957, 3.707], [3.81, 0.038, 1.643], [0.242, 1.792, 9.189], [5.578, 10.217, 8.113], [6.565, 8.965, 10.326], [7.825, 4.669, 4.233], [2.872, 9.863, 4.234], [9.622, 6.264, 3.801], [4.126, 1.727, 5.963], [5.389, 3.777, 4.884], [0.557, 3.985, 0.054], [6.294, 2.106, 7.875], [2.832, 3.353, 1.221], [4.419, 3.948, 7.341], [8.265, 4.346, 7.27], [7.837, 9.109, 6.834], [9.247, 1.334, 6.964], [3.762, 5.489, 9.404], [3.574, 6.153, 3.75], [6.299, 6.524, 3.351], [1.917, 8.846, 1.577], [7.015, 2.294, 3.27], [6.107, 0.899, 10.38], [0.453, 0.855, 4.581], [9.119, 7.802, 9.728], [8.234, 2.639, 9.244], [3.731, 7.82, 10.224], [1.269, 7.962, 9.638], [7.813, 7.504, 1.742], [4.681, 8.064, 2.422], [7.363, 8.715, 4.256], [6.441, 10.263, 2.498], [1.855, 5.925, 1.246], [4.798, 2.183, 1.984], [10.228, 9.573, 2.588], [9.572, 2.545, 3.461], [9.891, 6.271, 6.465], [2.823, 4.132, 5.31], [1.253, 0.981, 1.755], [8.19, 0.038, 9.081], [0.81, 3.939, 2.732], [5.243, 7.225, 8.122], [10.47, 9.948, 0.073], [8.768, 4.625, 2.037], [1.319, 6.342, 4.88], [2.369, 10.51, 9.426], [10.35, 8.533, 5.197], [8.677, 0.328, 4.561], [7.639, 2.467, 5.622], [10.134, 3.781, 5.463], [4.819, 3.259, 9.857], [8.909, 1.606, 1.063], [10.495, 9.685, 8.167], [5.368, 8.248, 5.808], [6.271, 6.381, 10.276], [3.192, 8.684, 7.403], [6.703, 3.368, 0.768]], "Si": [[3.806, 3.982, 8.813], [4.145, 3.361, 5.854], [9.739, 4.695, 6.808], [6.915, 3.405, 4.526], [1.536, 4.353, 1.321], [0.678, 10.04, 1.5], [4.315, 7.676, 6.88], [0.798, 3.375, 9.167], [4.801, 6.39, 2.776], [4.867, 6.694, 9.588], [10.388, 8.735, 9.537], [6.577, 10.239, 9.384], [10.414, 6.947, 5.084], [6.734, 9.089, 5.678], [2.774, 5.743, 5.075]]}}, "run_times": ["melt and quench on the learned potential PET-MAD-S 1.6 (with VASP's single points, to correct its pressure), 4 runs (100 atoms): 6,080 to 8,054 s each on 4 vCPUs (AMD EPYC).", "r²SCAN+rVV10 relaxation in VASP, 6 runs (100 to 103 atoms): 155 to 364 s each on 16 vCPUs (AMD EPYC).", "r²SCAN response to a field in VASP, 4 runs (100 to 103 atoms): 439 to 1,642 s each on 16 vCPUs (AMD EPYC, Intel Xeon).", "r²SCAN+rVV10 force constants in VASP, 4 runs (100 to 103 atoms): 349 to 525 s each on 16 vCPUs (AMD EPYC, Intel Xeon).", "r²SCAN+rVV10 elastic constants in VASP, 6 runs (100 to 103 atoms): 542 to 925 s each on 16 vCPUs (AMD EPYC).", "HSE06 levels in VASP, 4 runs (100 to 103 atoms): 79 to 111 s each on 16 vCPUs (AMD EPYC, Intel Xeon).", "r²SCAN optical spectrum in VASP, 4 runs (100 to 103 atoms): 299 to 485 s each on 16 vCPUs (AMD EPYC).", "melt and quench on the learned potential PET-MAD-S 1.6, 2 runs (100 to 103 atoms): 3,908 to 9,399 s each on 4 vCPUs (AMD EPYC, Intel Xeon)."]}